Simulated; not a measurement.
{"formula": "Cd2SeS", "space_group": "P3m1", "property": "shifts of the vibrations at Γ with pressure", "method": {"name": "harmonic modes at Γ, from force constants by displacements in r²SCAN+rVV10, in cells with 2% less and more volume, with the shape and atoms relaxed", "program": "The DFT code, with our own scripts for the modes and their slopes", "known_error": "In our tests on 14 insulators without moments, half of 62 measured slopes, all under 10 cm⁻¹ per GPa, were met within 0.4, and nine in ten within 1.1."}, "notes": ["A Grüneisen parameter is −d ln ν/d ln V, and a slope is that times the frequency over the bulk modulus, both at zero pressure and 0 K.", "Under 50 cm⁻¹ neither a Grüneisen parameter nor a slope counts as a value, since a small error in the forces can change them much.", "In our tests, two codes' Grüneisen parameters differed by up to 0.15 for lines above 170 cm⁻¹, and mostly by up to 0.4 for those from 90 to 150, and none under 90 was compared. For a line near 90 cm⁻¹ that pressure softens fast, they were −5.9 and −4.4.", "Polar modes are taken at their transverse frequencies.", "The remaining notes are on the crystal's structure and ground state.", "The gap in r²SCAN+rVV10 is typically 20 to 30% too narrow, by our tests."], "values": {"highest_mode_slope_cm-1_per_GPa": 6.9, "highest_mode_gruneisen_parameter": 1.5, "least_gruneisen_parameter_of_modes_from_50_cm-1": 0.8, "modes": [{"frequency_cm-1": 35, "symmetry": "E", "allowed_in": "Raman and infrared", "gruneisen_parameter": null, "slope_cm-1_per_GPa": null, "kinetic_energy_and_motion": "Cd 75%, Se 15%"}, {"frequency_cm-1": 130, "symmetry": "A1", "allowed_in": "Raman and infrared", "gruneisen_parameter": 0.8, "slope_cm-1_per_GPa": 1.8, "kinetic_energy_and_motion": "Cd 95%"}, {"frequency_cm-1": 175, "symmetry": "A1", "allowed_in": "Raman and infrared", "gruneisen_parameter": 1.86, "slope_cm-1_per_GPa": 5.6, "kinetic_energy_and_motion": "Se 68%, Cd 30%; stretches Cd–Se"}, {"frequency_cm-1": 177, "symmetry": "E", "allowed_in": "Raman and infrared", "gruneisen_parameter": 1.61, "slope_cm-1_per_GPa": 4.9, "kinetic_energy_and_motion": "Se 61%, Cd 39%; stretches Cd–Se"}, {"frequency_cm-1": 233, "symmetry": "E", "allowed_in": "Raman and infrared", "gruneisen_parameter": 2.02, "slope_cm-1_per_GPa": 8.2, "kinetic_energy_and_motion": "S 80%, Cd 19%; stretches Cd–S"}, {"frequency_cm-1": 266, "symmetry": "A1", "allowed_in": "Raman and infrared", "gruneisen_parameter": 1.5, "slope_cm-1_per_GPa": 6.9, "kinetic_energy_and_motion": "S 85%; stretches Cd–S"}], "bulk_modulus_GPa": 58, "percent_change_of_axes_for_1_percent_of_volume": {"a": 0.35, "c": 0.31}}, "structure": {"cell": {"a": 4.227, "c": 6.896}, "sites": [["Cd", "1a", 0, 0, 0], ["Cd", "1b", "1/3", "2/3", 0.4787], ["Se", "1a", 0, 0, 0.6162], ["S", "1b", "1/3", "2/3", 0.111]], "relaxed_in": "r²SCAN+rVV10", "starting_structure": "a calculated one from the Materials Project"}, "ground_state": {"method": "r²SCAN+rVV10", "program": "dft", "energy_above_hull_meV_per_atom": 7, "magnetic_order": "none"}, "notes_on_the_results": {"notes": ["A separate calculation of its harmonic spectrum, by frozen waves, found no imaginary mode at its own wavevectors."]}, "run_times": {"this_property": ["r²SCAN+rVV10 relaxation in a fixed cell, 5 runs (4 atoms, 450 k-points): from 8 s (1 step) to 11 s (3 steps) on 4 vCPUs (AMD EPYC), summing to 48 s.", "r²SCAN+rVV10 finite-difference Γ-point phonons with their ground state, 4 runs (4 atoms): from 22 s (243 k-points) to 55 s (972 k-points) on 16 vCPUs (AMD EPYC), summing to 2.7 min.", "Together these used 46 vCPU-minutes."]}}